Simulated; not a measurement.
{"formula": "K3Nd(C2O4)3·3H2O", "space_group": "P-1", "property": "relaxed structure and formation energy", "method": {"name": "r²SCAN+rVV10", "program": "our DFT code", "known_error": "On molecular and organic crystals with hydrogen in our tests, none with a Hubbard U, it put 14 formation energies 0.1 eV per atom below their measured enthalpies, and made volumes 5% too small, on average. Its competing phases and elements may have used any of our builds. Put on one zero, their energies agreed within 0.13 meV per atom in nine of ten, but about one magnetic run in fifty ended in another state."}, "notes": ["A learned potential took the relaxation's first steps, and DFT finished it. No distortion of lower symmetry was looked for, except any that an order of spins or orbitals brings, so the crystal may be unstable against one.", "The hull is built from a list of measured and predicted phases of these elements, in the same method. Most of those were relaxed by a learned potential and then loosely by DFT, which in a few left the potential's cell as it was.", "A label such as K1 counts that element's sites, in the structure's order.", "Our list of phases has no other structure of this formula, so none was compared.", "Nd is calculated as trivalent, with its 4f electrons held in the core, so their moment and levels are left out. Its PAW file is pslibrary's, regenerated with an added f projector that was set by agreement with VASP.", "Holding 4f in the core leaves false steps in formation energy from one lanthanide to the next. In our tests against measurement, and relative to La₂O₃, the sesquioxides in plain r²SCAN are bound too weakly by 0.4 eV for each Pr, 0.25 for Nd and 0.1 for Sm, and too strongly by up to 0.1 for Tb to Er and 0.2 for Tm. Gd's and Lu's, with 4f in the valence, are 0.15 and 0.2 too weak on that scale. The steps are smaller in alloys. The energy above the hull mostly cancels these steps. A frozen 4f shell overstates the lanthanides' contraction. In our r²SCAN tests against measured cells, insulators' volumes were typically 2% too large with Pr or Nd and 1 to 2% too small with Dy to Tm, against 0.5% too large with Y, La or Lu.", "The gap in r²SCAN+rVV10 is usually too narrow, but the 4f levels that are left out, above all Pr's and Tb's, can really lie inside a wide gap, and make the real one narrower still."], "structure": {"cell": {"a": 8.405, "b": 9.261, "c": 9.626, "alpha": 97.77, "beta": 90, "gamma": 95.8}, "sites": [["K", "2i", 0.0472, 0.3137, 0.387], ["K", "2i", 0.2932, 0.1385, 0.1105], ["K", "2i", 0.3438, 0.7905, 0.3027], ["Nd", "2i", 0.2317, 0.3544, 0.7732], ["H", "2i", 0.1383, 0.8557, 0.9747], ["H", "2i", 0.2731, 0.101, 0.5289], ["H", "2i", 0.2728, 0.7616, 0.9967], ["H", "2i", 0.3775, 0.2363, 0.4933], ["H", "2i", 0.3764, 0.0103, 0.7964], ["H", "2i", 0.4289, 0.8859, 0.6898], ["C", "2i", 0.0353, 0.4594, 0.0568], ["C", "2i", 0.0356, 0.9281, 0.3215], ["C", "2i", 0.0696, 0.0194, 0.7912], ["C", "2i", 0.3259, 0.6183, 0.5985], ["C", "2i", 0.4701, 0.5769, -0.0005], ["C", "2i", 0.4929, 0.5806, 0.6474], ["O", "2i", 0.0005, 0.798, 0.3466], ["O", "2i", 0.0084, 0.5068, 0.8192], ["O", "2i", 0.026, 0.9005, 0.8328], ["O", "2i", 0.1302, 0.367, 0.0171], ["O", "2i", 0.1476, 0.0161, 0.375], ["O", "2i", 0.1938, 0.1036, 0.8324], ["O", "2i", 0.2139, 0.5142, 0.5906], ["O", "2i", 0.2136, 0.8374, 0.0466], ["O", "2i", 0.3112, 0.7442, 0.573], ["O", "2i", 0.3404, 0.1863, 0.5738], ["O", "2i", 0.3516, 0.5849, 0.9232], ["O", "2i", 0.3904, 0.3244, 0.3506], ["O", "2i", 0.4554, 0.3163, 0.925], ["O", "2i", 0.4707, 0.9642, 0.7631], ["O", "2i", 0.4954, 0.4544, 0.682]], "relaxed_in": "r²SCAN+rVV10", "before_relaxation": {"source": "a calculated one from the Materials Project", "space_group": "P-1", "cell": {"a": 8.664, "b": 9.448, "c": 9.945, "alpha": 98.3, "beta": 91.38, "gamma": 95.94}, "sites": [["K", "2i", 0.0442, 0.3163, 0.3863], ["K", "2i", 0.2889, 0.1396, 0.1123], ["K", "2i", 0.3496, 0.7919, 0.3037], ["Nd", "2i", 0.2285, 0.3576, 0.7791], ["H", "2i", 0.1473, 0.8575, 0.9652], ["H", "2i", 0.2682, 0.1108, 0.526], ["H", "2i", 0.2758, 0.7613, 0.9935], ["H", "2i", 0.3708, 0.2477, 0.4968], ["H", "2i", 0.3795, 0.0043, 0.7947], ["H", "2i", 0.4275, 0.8829, 0.6857], ["C", "2i", 0.033, 0.4584, 0.0546], ["C", "2i", 0.0352, 0.9241, 0.3189], ["C", "2i", 0.0723, 0.0223, 0.7877], ["C", "2i", 0.3268, 0.6155, 0.6026], ["C", "2i", 0.4716, 0.5759, 0.0015], ["C", "2i", 0.4897, 0.5775, 0.651], ["O", "2i", 0.0016, 0.7939, 0.3396], ["O", "2i", 0.0112, 0.511, 0.8247], ["O", "2i", 0.0308, 0.904, 0.827], ["O", "2i", 0.1254, 0.367, 0.0153], ["O", "2i", 0.1468, 0.0107, 0.3734], ["O", "2i", 0.1967, 0.1047, 0.8272], ["O", "2i", 0.2132, 0.5164, 0.6023], ["O", "2i", 0.2221, 0.8418, 0.0373], ["O", "2i", 0.3153, 0.7376, 0.5699], ["O", "2i", 0.3314, 0.1971, 0.5731], ["O", "2i", 0.3488, 0.5842, 0.9331], ["O", "2i", 0.3917, 0.3352, 0.3582], ["O", "2i", 0.4479, 0.3179, 0.928], ["O", "2i", 0.4708, 0.9605, 0.7584], ["O", "2i", 0.4883, 0.4589, 0.6975]]}}, "values": {"formation_energy_eV_per_atom": -1.62, "energy_above_hull_meV_per_atom": 54, "band_gap_eV": 3.6, "gap_is_direct": false, "least_direct_gap_eV": 3.62, "density_g_per_cm3": 2.61, "volume_Å3_per_atom": 11.91, "magnetic_order_without_4f_moments": "none", "dimensions_of_bonding": 3, "is_polar": false, "nearest_neighbours_Å": {"H–O": 0.97, "C–O": 1.24, "Nd–O": 2.45, "K–O": 2.65}, "neighbours": {"K1": "8 O at 2.72 to 3.04 Å [1 more O at 3.44 Å]", "K2": "8 O at 2.65 to 3.12 Å", "K3": "8 O at 2.70 to 2.92 Å and 1 C at 2.99 Å [2 more C at 3.44 to 3.53 Å]", "Nd": "9 O at 2.45 to 2.53 Å", "H1, H2, H3, H5 and H6": "1 O at 0.97 to 0.98 Å, facing 1 O at 1.78 to 1.88 Å (O–H···O 148 to 172°)", "H4": "1 O at 0.99 Å, facing 1 O at 1.69 Å (O–H···O 165°)", "C1, C3, C4, C5 and C6": "2 O at 1.24 to 1.27 Å (125 to 126° apart) and 1 C at 1.56 to 1.57 Å", "C2": "2 O at 1.24 and 1.27 Å (127° apart), 1 C at 1.56 Å and 1 K at 2.99 Å", "O1, O7 and O13": "1 C at 1.26 to 1.27 Å, 1 Nd at 2.46 to 2.48 Å and 2 K at 2.78 to 2.92 Å", "O2, O4, O6 and O15": "1 C at 1.25 to 1.27 Å, 1 Nd at 2.45 to 2.52 Å and 1 K at 2.77 to 2.87 Å", "O3 and O12": "1 C at 1.24 to 1.25 Å and 2 K at 2.72 to 2.90 Å", "O5": "1 C at 1.24 Å and 3 K (1 at 2.81, 1 at 2.95 and 1 at 3.12 Å)", "O8 and O14": "2 H at 0.97 to 0.98 Å (103 to 104° apart) and 2 K at 2.65 to 2.80 Å (K–O–K 91 to 95°)", "O9": "1 C at 1.24 Å and 2 K at 2.70 and 3.04 Å", "O10": "2 H at 0.97 and 0.99 Å (103° apart), 1 Nd at 2.53 Å and 1 K at 2.88 Å", "O11": "1 C at 1.25 Å and 1 Nd at 2.53 Å"}, "shortest_distances_of_other_pairs_Å": {"K–K": 3.67, "K–Nd": 3.97}, "lowest_mixture_of_other_formulas": [{"formula": "KHCO3", "space_group": "P-1", "share_of_atoms": 0.581, "formation_energy_eV_per_atom": -1.664, "structure_is_from": "the Materials Project"}, {"formula": "Nd2(CO3)3", "space_group": "I2_13", "share_of_atoms": 0.226, "formation_energy_eV_per_atom": -2.448, "structure_is_by_analogy": true}, {"formula": "H2O", "space_group": "R-3", "share_of_atoms": 0.145, "formation_energy_eV_per_atom": -1.067, "structure_is_from": "the Materials Project"}, {"formula": "C", "share_of_atoms": 0.048}], "energy_above_that_mixture_meV_per_atom": 54}, "notes_on_the_results": {"notes": ["The formation energy is relative to bcc K, double hcp Nd, H₂ molecules, graphite and O₂ molecules.", "The relaxed crystal is itself among the listed phases, one from the Materials Project, and the Materials Project or the COD lists a sample in its space group.", "No moments survive from a start with parallel spins.", "The band gap is indirect, from the zone-boundary point k = (0, 0.5, 0) to the zone-boundary point k = (0, 0, 0.5). The least direct gap lies at the zone-boundary point k = (0, 0.5, 0). Here k is in the reciprocal axes of the conventional cell."]}, "run_times": {"relaxation_and_ground_state": ["The learned potential PET-OMat, first guess at the structure, which DFT may not use (62 atoms): 20 s on 4 vCPUs (AMD EPYC).", "Our DFT code, r²SCAN+rVV10 single point, 2 runs (62 atoms): 23 s (18 k-points, spin-polarised) and 24 s (60 k-points) on 16 vCPUs (AMD EPYC).", "Our DFT code, r²SCAN+rVV10 relaxation (62 atoms, 18 k-points, 8 steps): 34 s on 16 vCPUs (AMD EPYC).", "Our DFT code, r²SCAN+rVV10 single point with band energies, 2 runs (62 atoms, 18 k-points): 38 s (bands at 69 k-points) and 49 s (bands at 68 k-points) on 16 vCPUs (AMD EPYC).", "Together these used 46 vCPU-minutes."]}}